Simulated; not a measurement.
{"formula": "KCm(NH2)4", "space_group": "C2/c", "property": "band gap", "method": {"name": "HSE06, without phonons or spin–orbit coupling, but for the values that name the coupling", "program": "dft", "known_error": "We have no test on such magnets, and in our tests on four magnetic dioxides of actinides HSE06 missed the measured gap by 0.3 eV on average."}, "notes": ["HSE06's band edges were sought on its k-mesh, at points where the ground state's bands lie at or near their edges, and where its own levels pointed to a narrower gap. So a place that symmetry doesn't fix is usually taken from those bands, and is only rough.", "That is with the moments along c, and is only an estimate, since a magnet's band edges may be other states in the two methods.", "Coordinates of k are in the reciprocal axes of the conventional cell.", "The remaining notes are on the crystal's structure and ground state.", "Nearly all the compounds of Cm from which the hull is built are copies of like elements' compounds, so a missing competing phase is likelier than usual.", "r²SCAN can choose the wrong magnetic order, or give one to a crystal that really has none."], "values": {"band_gap_eV": 3.77, "gap_type": "indirect", "valence_top_at": "near k = (0.4, 0, 0.16)", "conduction_bottom_at": "Γ", "least_direct_gap_eV": 3.87, "least_direct_gap_at": "Γ", "band_gap_with_spin_orbit_eV": 3.49}, "structure": {"cell": {"a": 7.331, "b": 16.832, "c": 6.042, "beta": 120.74}, "sites": [["K", "4e", 0, 0.1941, 0.25], ["Cm", "4e", 0, 0.431, 0.25], ["N", "8f", 0.2163, 0.3311, 0.2061], ["N", "8f", 0.2195, 0.453, 0.718], ["H", "8f", 0.1317, 0.0234, 0.1982], ["H", "8f", 0.1358, 0.1533, 0.755], ["H", "8f", 0.1537, 0.3034, 0.0317], ["H", "8f", 0.2211, 0.4166, 0.8543]], "relaxed_in": "r²SCAN", "starting_structure": "a guess, made by putting other elements into another crystal's structure, with its cell estimated from like compounds, by learned potentials and a fit to DFT's volumes"}, "ground_state": {"method": "r²SCAN", "program": "dft", "energy_above_hull_meV_per_atom": 0, "band_gap_eV": 2.69, "band_gap_with_spin_orbit_eV": 2.41, "magnetic_order": "antiferromagnetic"}, "notes_on_the_results": {"notes": ["The gap with spin–orbit coupling is HSE06's, less the 0.28 eV that the coupling takes from the gap in r²SCAN on this structure."]}, "run_times": {"this_property": ["HSE06 single point with band energies (28 atoms, 24 k-points, bands at 3 k-points, spin-polarised): 5.4 min on 16 vCPUs (Intel Xeon)."]}}